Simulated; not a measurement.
{"formula": "Si", "crystal": "Si", "space_group": "Fd-3m", "property": "how much a point defect lowers the lattice thermal conductivity", "of": {"defect": "Mn on Si's site", "site": "8a (0.125, 0.125, 0.125)", "charge": -1, "unpaired_electrons": 4, "masses_amu": {"Mn": 54.9, "Si": 28.1}, "1e20_per_cm3_as_percent_of_the_atoms": 0.2}, "method": {"programs": "VASP 6.6.1, with our own scripts for the relaxations and force constants", "steps": ["The defect's spin and starting structure were taken from a separate search of ours in VASP, among several structures. By that search's energies in r²SCAN, set against HSE06's band edges, this is its stable charge for Fermi levels from 0.83 to 1.14 eV above the valence-band top, in a gap of 1.14 eV.", "The aim was to relax it in r²SCAN in supercells of 64 and 216 sites, and in HSE06 and PBEsol in 64, in a uniform background charge, and to take its force constants from moving the nearby atoms by ±0.02 Å, for its scattering of phonons. The runs have a cutoff of 420 eV and one k-point, away from Γ, but for r²SCAN's relaxation in the small supercell, which has 4 symmetric ones."], "sites_in_the_supercells": {"small": 64, "large": 216}}, "no_result": "Its force constants in r²SCAN, in the small supercell, leave one distortion unstable, but relaxing along that gained under 1 meV. So either its well is too flat for these force constants to resolve, or the single k-point has softened it, and no harmonic scattering rates can be given.", "structure": {"host": {"cell_in_Å": {"r²SCAN": {"a": 5.44}, "HSE06": {"a": 5.432}, "PBEsol": {"a": 5.436}}, "sites_in_r²SCAN": [["Si", "8a", 0.125, 0.125, 0.125]], "origin_choice": 2, "starting_structure": "a measured one from the Crystallography Open Database"}}, "notes": ["VASP prints its BRMIX warning once in a charged cell's first, rough run, since that starts from neutral atoms' density. That one is harmless."], "run_times": ["r²SCAN relaxation in VASP, 3 runs (64 atoms): 527 to 1,541 s each on 32 vCPUs (AMD EPYC, Intel Xeon).", "r²SCAN relaxation in VASP, 2 runs (64 atoms): 304 to 320 s each on 16 vCPUs (AMD EPYC).", "r²SCAN force constants in VASP, 2 runs (64 atoms): 1,652 to 2,038 s each on 16 vCPUs (AMD EPYC).", "the change in the force constants, and the supercell's stability: 1 s on 4 vCPUs (Intel Xeon)."]}